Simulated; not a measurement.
{"formula": "Fe3Pt", "space_group": "Pm-3m", "property": "relaxed structure and ground state", "method": {"name": "r²SCAN", "program": "dft", "spin_orbit_shift_from": {"band gap": "r²SCAN+SOC", "formation energy": "r²SCAN+SOC"}, "in_general": "The crystal is relaxed with density functional theory in a plane-wave PAW code, using r²SCAN, a meta-GGA functional, with spin. DFT starts from a learned potential's guess (PET-MAD or PET-OMat) where that lies near the starting structure, and from the starting structure too where the guess goes far. A few collinear magnetic orders are tried wherever a moment survives, and the relaxation keeps the starting symmetry unless such an order lowers it. All this is at 0 K, for perfectly ordered crystals, without zero-point energy, spin–orbit coupling, a Hubbard U or long-range dispersion forces.", "caveats": ["In our tests r²SCAN made most magnetic metals' net moments too large, a few by over half. A weak moment can be several times too large, and even a large one may not be real.", "r²SCAN puts the magnetic metals Cr, Fe and Co too low in energy beside many of their compounds, so one that has been made can seem unstable, most of all where that element is among its competing phases. In our tests, the formation energies of CoSb, Co₂P, Zr₂Co, HfCo₂, FeGe, FeSi and Cr₃Si lay about 0.1 to 0.2 eV per atom above measured ones, but those of Pt's alloys with Cr or Fe (CrPt₃, FePt, FePt₃ and Fe₃Pt) lay about as far below."]}, "notes": ["r²SCAN puts the magnetic metals Cr, Fe and Co too low in energy beside many of their compounds, so one that has been made can seem unstable, most of all where that element is among its competing phases. In our tests, the formation energies of CoSb, Co₂P, Zr₂Co, HfCo₂, FeGe, FeSi and Cr₃Si lay about 0.1 to 0.2 eV per atom above measured ones, but those of Pt's alloys with Cr or Fe (CrPt₃, FePt, FePt₃ and Fe₃Pt) lay about as far below.", "In our tests r²SCAN made most magnetic metals' net moments too large, a few by over half. A weak moment can be several times too large, and even a large one may not be real."], "values": {"volume_Å3_per_atom": 13.14, "density_g_per_cm3": 11.46, "formation_energy_eV_per_atom": -0.155, "cohesive_energy_eV_per_atom": 5.07, "band_gap_eV": 0.0, "formation_energy_with_spin_orbit_eV_per_atom": -0.152, "band_gap_with_spin_orbit_eV": 0.0, "magnetic_order": "ferromagnetic", "net_spin_moment_μB_per_formula_unit": 9.36, "largest_atomic_spin_moment_μB": 3.11}, "structure": {"cell": {"a": 3.746}, "sites": [["Fe", "3c", 0, 0.5, 0.5], ["Pt", "1a", 0, 0, 0]], "relaxed_in": "r²SCAN", "starting_structure": "a measured one from the Crystallography Open Database", "before_relaxation": {"space_group": "Pm-3m", "cell": {"a": 3.73}, "sites": [["Fe", "3c", 0, 0.5, 0.5], ["Pt", "1a", 0, 0, 0]]}}, "measured": ["Measured at an unlisted temperature: a = 3.730 Å (Buschow et al., Journal of Magnetism and Magnetic Materials 38, 1, 1983; COD 1523353). The relaxed volume is 1.3% larger."], "notes_on_the_results": {"notes": ["Relaxed Fe₃Pt: space group Pm-3m, 4 atoms in the primitive cell, 13.14 Å³ per atom, 11.46 g/cm³", "Neighbours: Fe has 8 Fe at 2.65 Å and 4 Pt at 2.65 Å [cuboctahedron]. Pt has 12 Fe at 2.65 Å [cuboctahedron]. The shortest Pt–Pt distance is 3.75 Å.", "Formation energy: −0.155 eV per atom, from ferromagnetic bcc Fe (space group Im-3m) and fcc Pt (space group Fm-3m).", "Cohesive energy: 5.07 eV per atom, from free atoms. The elements' own are Fe 4.67, Pt 5.68. The calculated values leave out spin–orbit coupling, which lowers the cohesive energy of this crystal by 0.18 eV per atom, to 4.89. That estimate combines the change in its formation energy with those in the elements' own cohesive energies.", "Magnetism: ferromagnetic, with a net moment of 9.36 μB per formula unit (μ₀M = 2.076 T). The moments within atomic spheres, whose radii are about 0.4 of each atom's shortest bond and so grow with it, are Fe 3.11, Pt 0.38 μB.", "This is the lowest state found from nine collinear starts. On the structure relaxed from parallel spins, rougher runs with fewer k-points give the states these energies in meV per Fe, by the share of Fe–Fe pairs that are opposed: parallel, 0; 1/3 at 2.65 Å and 1/3 at 3.74 Å, +128; 1/4 at 2.65 Å and half at 3.74 Å, +142; half at 2.65 Å and 2/3 at 3.74 Å, +188. With each relaxed and with the full k-points, the best other state lies 118 meV per Fe higher. The list leaves out further states, from +191 up.", "Band gap (r²SCAN): none, so it is a metal. The density of states at the Fermi level, averaged over about 0.1 eV, is 0.93 per eV per atom. Its spin polarisation is 77%, in favour of the minority spin.", "In r²SCAN it is a metal with spin–orbit coupling and without it. The coupling lowers the density of states at the Fermi level by 0.05 per eV per atom, to 0.88.", "Spin moments in μB with the coupling (and without it, on the same k-mesh), started from the ground state's own along c: Fe 3.11 (3.12), Pt 0.38 (0.38), net 9.37 (9.38) per formula unit. Orbital moments aren't counted.", "In r²SCAN the coupling raises the formation energy by 0.003 eV per atom, to −0.152."]}, "run_times": {"this_calculation": ["r²SCAN single point, 12 runs: from 3 s (4 atoms, 1,024 k-points, spin-polarised, light settings) to 15 s (8 atoms, 432 k-points, spin-polarised, light settings) on 4 vCPUs, summing to 1.7 min.", "r²SCAN relaxation, 4 runs (spin-polarised): from 8 s (4 atoms, 686 k-points, 6 steps) to 26 s (8 atoms, 350 k-points, 8 steps) on 4 vCPUs, summing to 72 s.", "r²SCAN single point (4 atoms, 686 k-points, spin-polarised, light settings): 4 s on 4 vCPUs (AMD EPYC 9R45).", "r²SCAN single point with band energies (4 atoms, 4,000 k-points, bands at 146 k-points, spin-polarised): 13 s on 4 vCPUs (AMD EPYC).", "r²SCAN single point with density of states (4 atoms, 2,916 k-points, spin-polarised): 11 s on 4 vCPUs (AMD EPYC).", "r²SCAN+SOC single point with density of states (4 atoms, 2,916 k-points): 2.9 min on 4 vCPUs (Intel Xeon 6975P-C).", "Together these used 25 vCPU-minutes."]}}